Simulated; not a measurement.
{"formula": "Mn2NiCuN", "space_group": "P4/mmm", "property": "plasma frequency and Fermi velocity", "method": {"name": "r²SCAN", "program": "The DFT code and BoltzTraP2 26.3.1", "known_error": "In our tests on 28 metals, its plasma frequencies missed the measured ones by 13% in the median and were mostly too high, most of all in the magnets Fe and FeSn, at 1.7 and 2.6 times the measured."}, "notes": ["BoltzTraP2 interpolated the bands from 175 irreducible k-points. The sums over the Fermi surface are at 300 K, without spin–orbit coupling. The plasma frequency is Drude's, unscreened. All electrons are taken to have one mean free path λ, which isn't calculated. Correlations that make electrons heavier are left out.", "These are the figures of the magnetic order that is given, and can change much with that order.", "The remaining notes are on the crystal's structure and ground state.", "r²SCAN can give a metal moments that are too large, or that the real one lacks, and can choose the wrong order.", "r²SCAN's large moments on Mn made several metals' volumes over 5% too large in our tests."], "values": {"plasma_frequency_eV": 3.26, "rms_fermi_velocity_1e5_m_per_s": 3.68, "resistivity_times_mean_free_path_1e-16_ohm_m2": 17.9, "lowest_plasma_frequency_eV": 1.35, "highest_plasma_frequency_eV": 3.88, "resistivity_times_mean_free_path_along_best_axis_1e-16_ohm_m2": 12.8, "resistivity_times_mean_free_path_along_worst_axis_1e-16_ohm_m2": 85.1}, "structure": {"cell": {"a": 3.913, "c": 3.727}, "sites": [["Mn", "2e", 0, 0.5, 0.5], ["Ni", "1a", 0, 0, 0], ["Cu", "1c", 0.5, 0.5, 0], ["N", "1b", 0, 0, 0.5]], "relaxed_in": "r²SCAN", "starting_structure": "a calculated one from the Alexandria database"}, "ground_state": {"method": "r²SCAN", "program": "dft", "energy_above_hull_meV_per_atom": 68, "magnetic_order": "antiferromagnetic"}, "notes_on_the_results": {"notes": ["The plasma frequency is 3.88 eV in the ab plane and 1.35 along c, with a root mean square of 3.26. On their own k-mesh, these sums have 0.34 states per eV and atom at the Fermi level.", "The resistivity times λ is 12.8 × 10⁻¹⁶ Ω m² in the ab plane and 85.1 along c, with a harmonic mean of 17.9."]}, "run_times": {"this_property": ["r²SCAN single point with band energies, 3 runs (10 atoms, 810 k-points, spin-polarised): from 14 s (bands at 75 k-points) to 27 s (bands at 320 k-points) on 16 vCPUs (AMD EPYC), summing to 58 s.", "BoltzTraP2, band interpolation and Boltzmann transport, 2 runs (10 atoms, 10 bands): 6 s (75 irreducible k-points) and 6 s (175 irreducible k-points) on 4 vCPUs (AMD EPYC).", "Together these used 16 vCPU-minutes."]}}